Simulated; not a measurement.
{"formula": "LiSrPO4", "space_group": "P6_1", "property": "lattice thermal conductivity", "of": {"temperature_K": 300}, "method": {"name": "the phonons' Boltzmann equation with three-phonon, four-phonon and isotope scattering, and wave-like tunnelling between branches, on forces from r²SCAN", "program": "The DFT code, phono3py 4.13 and FourPhonon 1.3, with our own scripts for the force constants", "known_error": "In our test of r²SCAN near 300 K on 44 crystals that are bonded in three dimensions, it lay typically 13% above single crystals' measured values and 50% above polycrystals', and one in ten was off by a factor of 2."}, "notes": ["The crystal is taken as perfectly ordered, and any mixing of its elements on one kind of site, as in a solid solution, would usually lower the conductivity, and greatly if their masses differ widely.", "The conductivity is a mean over directions, for the perfect lattice as it is at 0 K, whether or not that survives to this temperature.", "The force constants were fitted to the forces in 48 randomly displaced supercells, with Born charges found by perturbation theory with r²SCAN.", "The strongest bonds set the cubic forces' share, which says little of a loosely held atom.", "The carriers' medians are weighted by the heat that each mode carries, and that of the free path needn't be the product of the other two. These medians follow whichever modes still carry the heat, so more scattering can raise them.", "Branches are counted from the lowest at each wavevector.", "The phonons' mesh has 147 wavevectors, and a listed mode's share of the heat is that of all its equivalent wavevectors together. The modes nearest Γ also stand for the longer waves that the mesh misses, so their shares, and those of the lowest frequencies, depend on the mesh.", "Tunnelling between branches is in the conductivity, and is left out of the shares of the heat and of the medians.", "An element's sites are numbered in the order in which the structure lists them.", "Wavevectors q are in the reciprocal axes of the conventional cell.", "The remaining notes are on the crystal's structure and ground state.", "The gap in r²SCAN is typically 20 to 30% too narrow, by our tests."], "structure": {"cell": {"a": 4.99, "c": 24.661}, "sites": [["Li", "6a", 0.2802, 0.6108, 0], ["Sr", "6a", 0.0013, 0.0116, 0.3905], ["P", "6a", 0.2918, 0.6801, 0.8005], ["O", "6a", 0.0269, 0.3389, 0.3055], ["O", "6a", 0.0949, 0.6003, 0.1776], ["O", "6a", 0.1032, 0.7499, 0.4742], ["O", "6a", 0.1911, 0.6155, 0.0771]], "relaxed_in": "r²SCAN", "starting_structure": "a calculated one from the Materials Cloud three-dimensional crystals database, as copied in the data set Massive Atomic Diversity"}, "values": {"conductivity_W_per_m_K": 1.7, "conductivity_by_axis_W_per_m_K": {"a": 1.5, "b": 1.5, "c": 2.0}, "isotopically_pure_conductivity_W_per_m_K": 1.7, "conductivity_in_100_nm_grains_W_per_m_K": 1.4, "conductivity_by_axis_within_one_100_nm_grain_W_per_m_K": {"a": 1.3, "b": 1.3, "c": 1.5}, "frequency_below_which_heat_is_carried_in_100_nm_grains_cm-1": {"50%": 56, "90%": 158}, "percent_of_heat_by_the_lowest_three_branches_in_100_nm_grains": 44, "lattice_thermal_diffusivity_mm2_per_s": 0.76, "isochoric_heat_capacity_MJ_per_m3_K": 2.23, "heat_carriers": {"median_free_path_nm": 22, "median_speed_km_per_s": 3.1, "median_lifetime_ps": 7.8, "percent_of_heat_capacity_that_carries_half_the_heat": 0.38}, "frequency_below_which_heat_is_carried_cm-1": {"50%": 42, "90%": 131}, "percent_of_heat_by_frequency_cm-1": {"0 to 25": 8, "25 to 50": 48, "50 to 75": 20, "75 to 100": 7, "100 to 125": 6, "125 to 150": 2, "150 to 175": 1, "175 to 200": 1, "200 to 225": 1, "225 to 250": 1, "over 250": 4}, "percent_of_heat_by_branch": {"1": 18, "2": 21, "3": 13, "4": 6, "5": 7, "6": 6, "7 to 126": 28}, "modes_that_carry_the_most_heat": [{"branch": 2, "at": "q = (1/7, 0, 1/3)", "equivalent_wavevectors": 12, "frequency_cm-1": 41, "speed_km_per_s": 3.1, "lifetime_ps": 10, "percent_of_heat": 9.9}, {"branch": 3, "at": "q = (0, 0, 1/3)", "equivalent_wavevectors": 2, "frequency_cm-1": 28, "speed_km_per_s": 6.1, "lifetime_ps": 42, "percent_of_heat": 9.4}, {"branch": 1, "at": "q = (1/7, 0, 1/3)", "equivalent_wavevectors": 12, "frequency_cm-1": 37, "speed_km_per_s": 3.0, "lifetime_ps": 8.8, "percent_of_heat": 8.1}, {"branch": 2, "at": "q = (1/7, 0, 0)", "equivalent_wavevectors": 6, "frequency_cm-1": 41, "speed_km_per_s": 3.2, "lifetime_ps": 9.6, "percent_of_heat": 5.8}, {"branch": 1, "at": "q = (1/7, 0, 0)", "equivalent_wavevectors": 6, "frequency_cm-1": 33, "speed_km_per_s": 3.0, "lifetime_ps": 10, "percent_of_heat": 5.2}, {"branch": 7, "at": "q = (1/7, 0, 0)", "equivalent_wavevectors": 6, "frequency_cm-1": 62, "speed_km_per_s": 4.1, "lifetime_ps": 4.3, "percent_of_heat": 4.1}, {"branch": 2, "at": "q = (0, 0, 1/3)", "equivalent_wavevectors": 2, "frequency_cm-1": 17, "speed_km_per_s": 3.8, "lifetime_ps": 48, "percent_of_heat": 4.1}, {"branch": 5, "at": "q = (1/7, 0, 1/3)", "equivalent_wavevectors": 12, "frequency_cm-1": 67, "speed_km_per_s": 3.4, "lifetime_ps": 3.4, "percent_of_heat": 3.9}], "heat_capacity_weighted_anharmonic_linewidth_percent_of_frequency": 3.1, "cubic_forces_at_classical_thermal_displacements_percent_of_harmonic": 15, "four_phonon_percent_of_heat_carrying_phonons_scattering": 12, "tunnelling_percent_of_conductivity": 25}, "ground_state": {"method": "r²SCAN", "program": "dft", "energy_above_hull_meV_per_atom": 13, "magnetic_order": "none"}, "notes_on_the_results": {"notes": ["The conductivity would be 11% higher without four-phonon scattering, and unchanged in the relaxation-time approximation.", "Our own correction for the longest sound waves, which phono3py's mesh samples poorly, gives 7% of the conductivity.", "The grains' walls are taken to scatter every phonon. The conductivity in grains includes 0.42 W/(m K) of tunnelling, which was calculated again with the walls' scattering added to the modes' widths. The values by axis within one grain include tunnelling.", "Tunnelling isn't calculated again for the mean values without four-phonon scattering and with one isotope of each element, but is held at 0.42 W/(m K).", "By the fitted force constants, the lowest optical mode at Γ is 47 cm⁻¹, moving the atoms mostly perpendicular to c, with 47% of its kinetic energy on Sr, 33% on O (10% on O2) and 16% on P; and the lowest mode of the waves that double the cell, at A, is 25 cm⁻¹, moving the atoms mostly perpendicular to c, with 48% of its kinetic energy on Sr, 33% on O and 16% on P. Under 40 cm⁻¹ the fit can be off by tens of cm⁻¹, and can hide a weak instability. A mode can be low because its atoms are heavy, so these shares needn't show which atom is held most loosely.", "A separate calculation of its harmonic spectrum, by frozen waves, found no imaginary mode at its own wavevectors."]}, "run_times": {"this_property": ["Drawing of randomly displaced supercells: 4 s on 4 vCPUs (Intel Xeon).", "r²SCAN single point, 52 runs: from 11 s (126 atoms, 3 k-points) to 46 s (210 atoms, 4 k-points) on 16 vCPUs, summing to 22 min.", "r²SCAN DFPT permittivity and Born charges with their ground state (42 atoms, 25 k-points, further k-points of its own for the field's response): 30 s on 16 vCPUs (AMD EPYC).", "phono3py and FourPhonon, phonon Boltzmann transport with three-phonon scattering and randomly sampled four-phonon processes, after a fit of force constants to given forces (42 atoms, 147 three-phonon q-points): 12 min on 16 vCPUs (AMD EPYC).", "Together these used 9.2 vCPU-hours."]}}